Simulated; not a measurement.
{"formula": "SrCa2SbO6", "space_group": "R-3", "property": "magnetocrystalline anisotropy and orbital moments", "method": {"name": "r²SCAN with spin–orbit coupling, by second variation with a local stand-in for r²SCAN's exchange–correlation kernel in the spins' response", "program": "dft", "known_error": "On 20 ferromagnetic metals in our tests, given their measured structures and orders, it had the measured easy direction for 15 and the anisotropy constant within a factor of two for 10, but another order can reverse its sign."}, "notes": ["These values belong to the calculated collinear order, which may well not be the real one, and another order would have others.", "The finest k-mesh has 2,744 points, with 90 empty bands and a smearing of 0.1 eV.", "The remaining notes are on the crystal's structure and ground state.", "r²SCAN can give a metal moments that are too large, or that the real one lacks, and can choose the wrong order."], "caution": "The crystal's structure or ground state is in some doubt; see the notes after the results.", "values": {"anisotropy_constant_MJ_per_m3": null}, "structure": {"cell": {"a": 5.963, "c": 14.362}, "sites": [["Sr", "3a", 0, 0, 0], ["Ca", "6c", 0, 0, 0.2816], ["Sb", "3b", 0, 0, 0.5], ["O", "18f", 0.0126, 0.2718, 0.5834]], "relaxed_in": "r²SCAN", "starting_structure": "a calculated one from the Alexandria database"}, "ground_state": {"method": "r²SCAN", "program": "dft", "energy_above_hull_meV_per_atom": 140, "magnetic_order": "ferromagnetic", "kind_of_order_is_decided_in_this_method": false}, "notes_on_the_results": {"notes": ["None of the figures below is given as a value, since it is an oxide or a halide that comes out as a metal, which is often false and then spoils the anisotropy.", "Spin–orbit coupling is added to the collinear state by second variation. In r²SCAN the spin moments within atomic spheres are O 0.16 μB. The net spin moment gives μ₀M = 0.08 T.", "The easy axis comes out as c. Spins at right angles to it, along a, cost 0.0037 meV per magnetic atom more, so K = 0.0242 MJ/m³, to within about 0.0030 from the k-points and their smearing.", "Orbital moments within atomic spheres, in second variation, with the spins along c and then along a, and positive where parallel to the atom's spin: O 0.002 and 0.002 μB.", "The remaining notes are on the crystal's structure and ground state.", "The magnetic order is undecided, since a rougher run with opposed spins, which are slight within the atomic spheres, ended near or below parallel spins and wasn't followed up.", "The crystal's carriers and moments are those of holes in its anions' p bands. A functional without exact exchange spreads such holes too far, and so can a hybrid on the same symmetric structure. A real crystal would probably trap them, on single anions or in bonds between two, and not be a magnetic metal."]}, "run_times": {"this_property": ["r²SCAN single point with force-theorem magnetic anisotropy, 2 runs (10 atoms, 7×7×7 k-mesh, spin-polarised): 37 s and 1.9 min (14×14×14 k-mesh for the non-self-consistent bands) on 16 vCPUs (Intel Xeon).", "pymatgen, Ewald sums of magnetic dipoles: 1 s on 4 vCPUs (AMD EPYC).", "Together these used 41 vCPU-minutes."]}}